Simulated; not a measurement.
{"formula": "AgIn2PSe2", "space_group": "I-4m2", "property": "quasiparticle band gap", "method": {"name": "G₀W₀ from r²SCAN with the DFT code's correction for the incomplete basis, without phonons or spin–orbit coupling, but for the values that name the coupling", "program": "The DFT code, with the basis correction from", "known_error": "In our tests on 29 compounds of Ag, G₀W₀ from r²SCAN with the basis correction and the self-energy's diagonal alone missed 16 measured band gaps by 0.2 eV on average (by 7% in the median) and by 0.4 at worst, and was too wide in 4 and too narrow in 12. It lay from 0.27 eV below to 0.70 eV above the 13 measured optical gaps, which excitons can lower, and differed from them by 9% in the median. Spin–orbit coupling was included in those tests."}, "notes": ["For the gap with spin–orbit coupling, each band edge is moved as the coupling moves it in r²SCAN."], "structure": {"cell": {"a": 4.18, "c": 18.456}, "sites": [["Ag", "2a", 0, 0, 0], ["In", "4e", 0, 0, 0.3289], ["P", "2c", 0, 0.5, 0.25], ["Se", "4f", 0, 0.5, 0.5865]], "relaxed_in": "r²SCAN+rVV10", "starting_structure": "a calculated one, made by putting other elements into a structure from the Materials Project or the Crystallography Open Database and relaxing it with the learned potential PET-OMat"}, "values": {"band_gap_eV": 0.94, "gap_type": "direct", "valence_top_at": "Γ", "conduction_bottom_at": "Γ", "least_direct_gap_eV": 0.94, "numerical_error_eV": 0.25, "quasiparticle_weight_at_valence_top": 0.72, "quasiparticle_weight_at_conduction_bottom": 0.75, "gap_between_the_same_states_in_r²SCAN_eV": 0.37, "gap_between_the_same_states_with_bare_exchange_eV": 6.1, "band_gap_with_spin_orbit_eV": 0.9, "least_direct_gap_with_spin_orbit_eV": 0.9}, "ground_state": {"method": "r²SCAN+rVV10", "program": "dft", "energy_above_hull_meV_per_atom": 16, "band_gap_eV": 0.33, "magnetic_order": "none"}, "notes_on_the_results": {"notes": ["G₀W₀ starts from r²SCAN without rVV10, whose gap on this structure is 0.37 eV.", "On 200 k-points, with the screening and the empty bands cut off at 100 eV, G₀W₀'s gap is an unconverged 0.68 eV between the final edge states. Extrapolating the mesh, from 72 and 200 points, changes that by +0.05 eV. The DFT code's own correction for the incomplete basis, taken from two further runs on that finer mesh, one without it and one with it and with the program's own choice of bands and screening cutoff, changes it by +0.22 eV. The numerical error is about ±0.25 eV, mostly from the basis. The basis's share of that error isn't measured for this crystal, but is taken as 40% of the correction, and at least 0.25 eV.", "The compact d levels of Ag converge very slowly with the basis in GW, so where they form a band edge, the gap rests on the DFT code's correction for that basis, and may be off by a few tenths of an eV.", "As is usual, this G₀W₀ takes only the self-energy's diagonal, and linearises the quasiparticle equation. The weights Z are from the runs without the basis correction.", "The DFT code gives the quasiparticle levels and their correction for the basis, and our own scripts extrapolate them in k-points and interpolate them onto a denser mesh of k-points."]}, "run_times": {"this_property": ["G₀W₀@r²SCAN quasiparticle energies with their ground state, 2 runs (6 atoms, 407 bands, 100 eV screening cutoff): 47 s (72 k-points) and 50 s (36 k-points) on 4 vCPUs (AMD EPYC).", "G₀W₀@r²SCAN quasiparticle energies with their ground state (6 atoms, 200 k-points, 407 bands, 100 eV screening cutoff): 63 s on 16 vCPUs (AMD EPYC).", "r²SCAN+rVV10 single point with band energies (6 atoms, 144 k-points, bands at 31 k-points): 21 s on 4 vCPUs (AMD EPYC).", "G₀W₀@r²SCAN quasiparticle energies without the basis correction, with their ground state (6 atoms, 200 k-points, 407 bands, 100 eV screening cutoff): 3.2 min on 4 vCPUs (Intel Xeon).", "G₀W₀@r²SCAN quasiparticle energies with the basis correction, with their ground state (6 atoms, 200 k-points, 252 bands, 100 eV screening cutoff): 3.1 min on 4 vCPUs (Intel Xeon).", "r²SCAN single point, 2 runs (6 atoms): 8 s (64 k-points) and 12 s (243 k-points) on 4 vCPUs (AMD EPYC).", "r²SCAN single point with band energies, 3 runs (6 atoms, 144 k-points): from 10 s (bands at 3 k-points) to 20 s (bands at 92 k-points) on 4 vCPUs (AMD EPYC), summing to 41 s.", "r²SCAN+SOC single point with band energies (6 atoms, 100 k-points, with a search for the band edges over many further k-points): 9 s on 16 vCPUs (AMD EPYC).", "Together these used 57 vCPU-minutes."]}}